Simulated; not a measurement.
{"formula": "Ag5Cr2Cl12", "space_group": "C2/m", "property": "electric field gradients and quadrupole couplings", "method": {"name": "r²SCAN+U (U = 1 eV on Cr)", "program": "dft", "known_error": "In our tests on 74 crystals, none a known magnet or with a U, 83 quadrupole couplings lay typically 10% from the measured ones, but small ones can be far off, and in four salts with nearly degenerate d orbitals Fe's Mössbauer splittings were mostly 1.6 to 3 times too large."}, "notes": ["The gradients are for atoms at rest. Vzz is the tensor's principal value of largest size. A coupling is the size of eQVzz/h, for the isotope's tabulated quadrupole moment Q (Stone, IAEA, INDC(NDS)-0833, 2021). A site's number counts its element's sites in the structure's order.", "The gradients are those of the magnetic state, whose order, uneven filling of the orbitals or slight distortion can give a site a gradient or an asymmetry that the structure's symmetry forbids. Where it makes a site's atoms differ, the largest is given. An NQR line leaves out the hyperfine field of that order, which would split it.", "The remaining notes are on the crystal's structure and ground state.", "r²SCAN+U can choose the wrong magnetic order, or give one to a crystal that really has none."], "caution": "Some of these results are doubtful; see the notes after them.", "values": {"sites": {"Ag1": {"Vzz_1e21_V_per_m2": 3.3, "asymmetry": 0.06}, "Ag2": {"Vzz_1e21_V_per_m2": 9.73, "asymmetry": 0.15}, "Ag3": {"Vzz_1e21_V_per_m2": -2.05, "asymmetry": 0.1}, "Cr": {"Vzz_1e21_V_per_m2": -3.53, "asymmetry": 0.2, "isotope": "53Cr", "quadrupole_coupling_size_MHz": 12.8, "highest_NQR_line_MHz": 6.44}, "Cl1": {"Vzz_1e21_V_per_m2": -14.3, "asymmetry": 0.28, "Vzz_axis": "at 88° to its shortest bond (to Cr)", "isotope": "35Cl", "quadrupole_coupling_size_MHz": 28.3, "highest_NQR_line_MHz": 14.4}, "Cl2": {"Vzz_1e21_V_per_m2": -13.6, "asymmetry": 0.33, "Vzz_axis": "at 89° to its shortest bond (to Cr)", "isotope": "35Cl", "quadrupole_coupling_size_MHz": 26.8, "highest_NQR_line_MHz": 13.6}, "Cl3": {"Vzz_1e21_V_per_m2": 15.8, "asymmetry": 0.11, "Vzz_axis": "towards a neighbouring Ag", "isotope": "35Cl", "quadrupole_coupling_size_MHz": 31.1, "highest_NQR_line_MHz": 15.6}, "Cl4": {"Vzz_1e21_V_per_m2": 13.0, "asymmetry": 0.33, "Vzz_axis": "at 12° to its shortest bond (to Cr)", "isotope": "35Cl", "quadrupole_coupling_size_MHz": 25.7, "highest_NQR_line_MHz": 13.1}}}, "structure": {"cell": {"a": 14.042, "b": 7.088, "c": 9.159, "beta": 104.34}, "sites": [["Ag", "2a", 0, 0, 0], ["Ag", "4i", 0.2668, 0, 0.7896], ["Ag", "4i", 0.2958, 0, 0.1293], ["Cr", "4h", 0, 0.2508, 0.5], ["Cl", "4i", 0.0316, 0, 0.3443], ["Cl", "4i", 0.4691, 0, 0.6589], ["Cl", "8j", 0.1323, 0.2454, 0.0397], ["Cl", "8j", 0.1667, 0.2595, 0.627]], "relaxed_in": "r²SCAN+U (U = 1 eV on Cr)", "starting_structure": "a calculated one from the Alexandria database"}, "ground_state": {"method": "r²SCAN+U", "program": "dft", "energy_above_hull_meV_per_atom": 35, "magnetic_order": "ferromagnetic", "kind_of_order_is_decided_in_this_method": false}, "notes_on_the_results": {"notes": ["By Löwdin's projections, Cl1's p orbital along the axis of Vzz holds 1.95 electrons, and the two across it 1.74 each on average; Cl2's p orbital along the axis of Vzz holds 1.94 electrons, and the two across it 1.74 each on average; Cl3's p orbital along the axis of Vzz holds 1.70 electrons, and the two across it 1.93 each on average. These counts move charge from anions to cations, so they compare only between sites with like neighbours, and to about 0.03 electron. In our tests such counts followed large changes of a gradient, but not always those of about 10%.", "At Ag1, Ag2, Ag3 and Cr, a coarser mesh of k-points may change the gradient by up to a quarter, or by 0.04 × 10²¹ V/m² where it is small.", "The remaining notes are on the crystal's structure and ground state.", "The magnetic order is undecided, since the lowest states are too close to rank with confidence.", "The electrons with a U may settle in several states, and this is the lowest that a search found in this cell.", "The crystal comes out as a metal with its U, which suits insulators: a U favours moments, and an order of charges or orbitals that would open a gap can be missed."]}, "run_times": {"this_property": ["r²SCAN+U single point with electric field gradients, 2 runs (19 atoms, spin-polarised): 2.5 min (245 k-points) and 4.4 min (480 k-points) on 16 vCPUs (Intel Xeon).", "r²SCAN+U single point (19 atoms, 240 k-points, spin-polarised): 44 s on 16 vCPUs (AMD EPYC).", "Together these used 2.0 vCPU-hours."]}}